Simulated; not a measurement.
{"formula": "InPO4·H2O", "space_group": "P-1", "property": "phonon spectrum", "method": {"name": "harmonic phonons by finite displacements in r²SCAN", "program": "The DFT code for the forces and phonopy 4.13 for the interpolation, with our own scripts for the force constants and sums", "known_error": "In our tests of r²SCAN on insulators without moments, the highest optical frequency at Γ, without any longitudinal shift, was typically 1.3% from the measured one (91 crystals) and the entropy at 298 K 1.2% (62), with nine in ten within about 6 and 4%, but one soft polar mode was 30% too low."}, "notes": ["The force constants are from frozen waves at 8 distinct wavevectors, on a superlattice that is at least 10 Å across.", "The LO–TO splitting is from Born charges and ε∞ found by perturbation theory with r²SCAN.", "The optical frequencies at Γ are without the shift of the longitudinal modes.", "The sums over the modes are given whether or not the crystal survives to each temperature, and leave out anharmonicity and thermal expansion.", "An instability between the calculated wavevectors could be missed, as could a weak one to a uniform strain.", "The Debye temperature is that of a Debye spectrum with the same mean frequency, and can lie far from the usual one, which rests on the sound waves.", "The dispersion's lines are in the reciprocal axes of the conventional cell, and run from Γ up to the wave that doubles the primitive cell. A point with * is interpolated, which is least sure for the lowest branches, and can make a real mode imaginary. At ζ = 0 the longitudinal modes have their shift for that direction.", "Wavevectors q are in the reciprocal axes of the conventional cell.", "The remaining notes are on the crystal's structure and ground state.", "The gap in r²SCAN is typically 20 to 30% too narrow, by our tests."], "structure": {"cell": {"a": 5.453, "b": 5.531, "c": 6.563, "alpha": 97.44, "beta": 94.6, "gamma": 107.34}, "sites": [["In", "2i", 0.1404, 0.232, 0.2204], ["H", "2i", 0.4072, 0.8532, 0.2537], ["H", "2i", 0.4161, 0.8735, 0.7868], ["P", "2i", 0.2316, 0.3762, 0.7447], ["O", "2i", 0.0839, 0.271, 0.5307], ["O", "2i", 0.1392, 0.1604, 0.8816], ["O", "2i", 0.1714, 0.618, 0.8413], ["O", "2i", 0.4232, 0.0365, 0.2651], ["O", "2i", 0.4733, 0.5645, 0.2507]], "relaxed_in": "r²SCAN", "starting_structure": "a measured one from the Crystallography Open Database"}, "values": {"has_imaginary_modes": false, "highest_frequency_cm-1": 3439, "optical_frequencies_at_gamma_cm-1": [80, 83, 113, 120, 142, 145, 155, 163, 197, 205, 210, 233, 242, 243, 266, 322, 327, 339, 351, 380, 399, 434, 457, 477, 485, 518, 539, 550, 557, 584, 590, 601, 628, 632, 698, 850, 865, 919, 952, 986, 994, 1016, 1022, 1126, 1143, 1638, 1640, 3337, 3342, 3388, 3390], "highest_longitudinal_frequency_at_gamma_cm-1": 3439, "frequencies_at_zone_boundary_cm-1": {"q = (0, 0, 1/2)": [49, 59, 62, 85, 104, 115, 133, 138, 169, 171, 182, 193, 208, 211, 234, 247, 254, 259, 309, 321, 333, 342, 387, 395, 437, 453, 468, 494, 522, 533, 550, 563, 584, 592, 611, 638, 662, 700, 863, 864, 938, 953, 984, 999, 1020, 1022, 1126, 1215, 1639, 1640, 3338, 3341, 3385, 3394], "q = (1/2, 0, 0)": [61, 85, 87, 115, 116, 129, 130, 142, 156, 166, 172, 193, 201, 217, 248, 248, 250, 254, 294, 304, 330, 352, 388, 392, 451, 457, 471, 484, 535, 536, 555, 563, 590, 608, 620, 626, 634, 692, 864, 870, 911, 956, 986, 989, 1049, 1072, 1129, 1156, 1637, 1638, 3339, 3342, 3391, 3415], "q = (1/2, 1/2, 0)": [71, 81, 84, 110, 119, 124, 125, 143, 149, 159, 181, 191, 203, 205, 242, 250, 269, 276, 320, 332, 339, 345, 380, 392, 434, 445, 477, 489, 522, 538, 543, 586, 595, 596, 616, 620, 640, 695, 859, 860, 904, 949, 991, 999, 1057, 1058, 1128, 1140, 1649, 1653, 3355, 3368, 3393, 3394], "q = (0, 1/2, 0)": [80, 80, 86, 104, 122, 123, 135, 138, 155, 178, 183, 184, 198, 201, 225, 231, 280, 286, 314, 336, 337, 342, 378, 398, 438, 439, 478, 481, 526, 532, 535, 574, 600, 601, 628, 629, 642, 697, 866, 871, 921, 947, 991, 1009, 1018, 1049, 1114, 1170, 1641, 1649, 3358, 3361, 3393, 3420], "q = (1/2, 1/2, 1/2)": [82, 101, 107, 115, 118, 126, 138, 145, 147, 181, 188, 193, 205, 212, 230, 258, 265, 276, 306, 316, 325, 340, 388, 388, 438, 441, 475, 488, 518, 530, 547, 575, 595, 606, 622, 634, 641, 696, 858, 860, 905, 949, 990, 1000, 1046, 1048, 1140, 1148, 1647, 1652, 3358, 3358, 3388, 3399], "q = (1/2, 0, 1/2)": [90, 102, 109, 110, 124, 134, 143, 150, 156, 167, 174, 188, 210, 213, 231, 248, 251, 254, 290, 304, 314, 342, 388, 395, 450, 464, 472, 472, 528, 538, 557, 568, 592, 603, 620, 631, 635, 694, 864, 869, 907, 957, 984, 994, 1030, 1062, 1150, 1159, 1637, 1639, 3340, 3340, 3390, 3409], "q = (0, 1/2, 1/2)": [96, 98, 103, 117, 119, 121, 130, 161, 162, 167, 191, 194, 208, 211, 222, 227, 284, 284, 288, 299, 340, 346, 384, 394, 439, 440, 476, 479, 523, 527, 545, 564, 605, 610, 615, 631, 656, 700, 863, 875, 895, 959, 991, 1011, 1018, 1060, 1119, 1166, 1640, 1648, 3355, 3360, 3396, 3410]}, "dispersion_cm-1": {"(ζ, 0, 0)": {"ζ = 0": [0, 0, 0, 80, 83, 113, 120, 142, 145, 155, 164, 197, 210, 212, 233, 243, 266, 286, 324, 332, 339, 351, 382, 399, 435, 457, 477, 486, 528, 539, 550, 560, 587, 590, 624, 632, 636, 698, 865, 866, 919, 952, 986, 994, 1022, 1074, 1126, 1170, 1638, 1641, 3340, 3342, 3388, 3417], "ζ = 1/4*": [38, 56, 74, 95, 110, 121, 128, 138, 153, 154, 168, 185, 207, 210, 241, 249, 260, 274, 308, 321, 331, 350, 384, 397, 441, 461, 472, 486, 530, 539, 552, 562, 589, 597, 623, 629, 635, 695, 861, 872, 915, 954, 986, 990, 1036, 1074, 1127, 1164, 1638, 1640, 3339, 3342, 3390, 3416], "ζ = 1/2": [61, 85, 87, 115, 116, 129, 130, 142, 156, 166, 172, 193, 201, 217, 248, 248, 250, 254, 294, 304, 330, 352, 388, 392, 451, 457, 471, 484, 535, 536, 555, 563, 590, 608, 620, 626, 634, 692, 864, 870, 911, 956, 986, 989, 1049, 1072, 1129, 1156, 1637, 1638, 3339, 3342, 3391, 3415]}, "(0, ζ, 0)": {"ζ = 0": [0, 0, 0, 80, 83, 113, 120, 145, 155, 156, 168, 197, 210, 221, 233, 243, 244, 266, 327, 339, 350, 351, 387, 399, 434, 457, 477, 486, 523, 539, 550, 565, 584, 590, 623, 632, 637, 698, 865, 868, 930, 952, 986, 1014, 1022, 1042, 1126, 1170, 1638, 1650, 3342, 3355, 3388, 3432], "ζ = 1/4*": [43, 55, 85, 95, 112, 118, 128, 139, 156, 166, 170, 188, 201, 203, 235, 245, 258, 271, 329, 333, 343, 348, 383, 397, 436, 448, 479, 484, 527, 533, 539, 573, 592, 594, 624, 633, 639, 697, 864, 870, 926, 951, 989, 1011, 1017, 1047, 1120, 1170, 1639, 1650, 3350, 3358, 3390, 3427], "ζ = 1/2": [80, 80, 86, 104, 122, 123, 135, 138, 155, 178, 183, 184, 198, 201, 225, 231, 280, 286, 314, 336, 337, 342, 378, 398, 438, 439, 478, 481, 526, 532, 535, 574, 600, 601, 628, 629, 642, 697, 866, 871, 921, 947, 991, 1009, 1018, 1049, 1114, 1170, 1641, 1649, 3358, 3361, 3393, 3420]}, "(0, 0, ζ)": {"ζ = 0": [0, 0, 0, 80, 83, 117, 120, 142, 145, 155, 182, 197, 205, 210, 233, 242, 247, 266, 322, 339, 351, 353, 384, 399, 437, 457, 477, 485, 518, 539, 550, 560, 586, 590, 625, 632, 653, 698, 861, 865, 937, 952, 986, 995, 1019, 1022, 1126, 1216, 1638, 1640, 3337, 3342, 3388, 3391], "ζ = 1/4*": [31, 34, 73, 80, 88, 106, 129, 141, 157, 166, 180, 194, 205, 210, 233, 245, 250, 263, 322, 326, 342, 349, 383, 399, 437, 455, 471, 491, 520, 536, 550, 562, 585, 592, 615, 637, 658, 699, 862, 865, 938, 952, 985, 997, 1019, 1022, 1126, 1216, 1638, 1640, 3338, 3341, 3386, 3393], "ζ = 1/2": [49, 59, 62, 85, 104, 115, 133, 138, 169, 171, 182, 193, 208, 211, 234, 247, 254, 259, 309, 321, 333, 342, 387, 395, 437, 453, 468, 494, 522, 533, 550, 563, 584, 592, 611, 638, 662, 700, 863, 864, 938, 953, 984, 999, 1020, 1022, 1126, 1215, 1639, 1640, 3338, 3341, 3385, 3394]}}, "density_of_states": {"bin_width_cm-1": 200, "percent_of_modes": [23, 22, 17, 9, 10, 8, 0, 0, 4, 0, 0, 0, 0, 0, 0, 0, 6, 1]}, "mean_frequency_cm-1": 734, "mean_frequency_by_element_cm-1": {"In": 168, "H": 1660, "P": 643, "O": 494}, "debye_temperature_of_the_mean_frequency_K": 1407, "widest_gap_cm-1": 1683, "branch_groups": [{"branches": 22, "range_cm-1": [0, 362], "kinetic_energy_percent": {"O": 63, "In": 26}}, {"branches": 2, "range_cm-1": [378, 401], "kinetic_energy_percent": {"O": 94}}, {"branches": 4, "range_cm-1": [432, 494], "kinetic_energy_percent": {"O": 87}}, {"branches": 9, "range_cm-1": [516, 675], "kinetic_energy_percent": {"O": 51, "H": 32, "P": 16}}, {"branches": 1, "range_cm-1": [692, 700], "kinetic_energy_percent": {"H": 87, "O": 12}}, {"branches": 2, "range_cm-1": [851, 884], "kinetic_energy_percent": {"H": 86, "O": 12}}, {"branches": 2, "range_cm-1": [895, 965], "kinetic_energy_percent": {"O": 69, "P": 25}}, {"branches": 4, "range_cm-1": [983, 1105], "kinetic_energy_percent": {"O": 70, "P": 29}}, {"branches": 2, "range_cm-1": [1111, 1222], "kinetic_energy_percent": {"O": 63, "P": 37}}, {"branches": 2, "range_cm-1": [1637, 1654], "kinetic_energy_percent": {"H": 93}}, {"branches": 2, "range_cm-1": [3337, 3379], "kinetic_energy_percent": {"H": 95}}, {"branches": 2, "range_cm-1": [3385, 3439], "kinetic_energy_percent": {"H": 93}}], "zero_point_energy_meV_per_atom": 136.4, "vibrational_free_energy_meV_per_atom": {"50 K": 136, "100 K": 135, "200 K": 128, "298 K": 116, "600 K": 49, "1000 K": -86}, "vibrational_entropy_J_per_K_mol_atoms": {"50 K": 1.0, "100 K": 3.7, "200 K": 9.6, "298 K": 14.8, "600 K": 26.9, "1000 K": 37.6}, "isochoric_heat_capacity_J_per_K_mol_atoms": {"50 K": 2.3, "100 K": 6.0, "200 K": 11.2, "298 K": 14.6, "600 K": 19.6, "1000 K": 21.9}, "isochoric_specific_heat_at_298_K_J_per_g_K": 0.578, "mean_on_site_force_constant_N_per_m": {"In": 277, "H": 251, "P": 1001, "O": 389}, "rms_displacement_along_one_axis_at_298_K_Å": {"In": 0.074, "H": 0.171, "P": 0.07, "O": 0.102}, "rms_displacement_along_one_axis_at_0_K_Å": {"In": 0.034, "H": 0.139, "P": 0.04, "O": 0.061}, "rms_displacement_by_axis_at_298_K_Å": {"In": {"a": 0.074, "b": 0.077, "c": 0.074}, "H": {"a": 0.141, "b": 0.139, "c": 0.217}, "P": {"a": 0.072, "b": 0.068, "c": 0.069}, "O": {"a": 0.094, "b": 0.092, "c": 0.116}}}, "ground_state": {"method": "r²SCAN", "program": "dft", "energy_above_hull_meV_per_atom": 0, "magnetic_order": "none"}, "notes_on_the_results": {"notes": ["The zone's boundary is listed only where a wave doubles the cell. The softest mode there has 58% of its kinetic energy on In and 31% on O."]}, "run_times": {"this_property": ["r²SCAN single point, 55 runs (18 atoms, 64 k-points): 9 to 19 s each on 4 vCPUs (AMD EPYC), summing to 15 min.", "r²SCAN single point, 189 runs (36 atoms, 32 k-points): 6 to 14 s each on 16 vCPUs (AMD EPYC), summing to 33 min.", "r²SCAN DFPT permittivity and Born charges with their ground state (18 atoms, 60 k-points, further k-points of its own for the field's response): 12 s on 16 vCPUs (AMD EPYC).", "phonopy, phonon spectrum and thermal properties from given force constants (18 atoms): 11 s on 4 vCPUs (AMD EPYC).", "phonopy, phonon density of states from given force constants (18 atoms): 5 s on 4 vCPUs (AMD EPYC).", "phonopy, phonon dispersion from given force constants (18 atoms): 2 s on 4 vCPUs (AMD EPYC).", "Together these used 9.7 vCPU-hours."]}}